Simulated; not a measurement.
{"formula": "Cs3AsO4", "space_group": "Pnma", "property": "elastic stiffness", "method": {"name": "r²SCAN, from the stresses under strains of about 1% with the atoms relaxed, at 0 K", "program": "dft", "known_error": "In our tests of r²SCAN on semiconductors and insulators without moments, the bulk modulus was typically 6% from the measured one (167 crystals), and the shear modulus 4%, mostly too high (57)."}, "notes": ["The constants are the independent ones, in Voigt's notation, with x along a and y in the plane of a and b.", "The first three moduli are a polycrystal's, as Hill's means of Reuss's and Voigt's bounds, and they give the sound speeds and the Debye temperature. The hydrostatic bulk modulus is a single crystal's, in the limit of zero pressure. The minimum conductivity is Cahill's estimate of what vibrations alone would carry in the same solid fully disordered, at high temperature, and isn't the crystal's.", "An elastically stable crystal can still have unstable vibrations.", "The remaining notes are on the crystal's structure and ground state.", "The gap in r²SCAN is typically 20 to 30% too narrow, by our tests."], "values": {"bulk_modulus_GPa": 30.6, "shear_modulus_GPa": 12.6, "young_modulus_GPa": 33.3, "poisson_ratio": 0.32, "elastically_stable": true, "elastic_constants_GPa": {"C11": 46.6, "C12": 24.1, "C13": 24.9, "C22": 43.8, "C23": 22.3, "C33": 42.9, "C44": 14.6, "C55": 13.0, "C66": 16.0}, "density_g_per_cm3": 4.74, "hydrostatic_bulk_modulus_GPa": 30.5, "bulk_modulus_bounds_GPa": [30.5, 30.7], "shear_modulus_bounds_GPa": [12.4, 12.9], "universal_anisotropy_index": 0.17, "bulk_over_shear_modulus": 2.42, "young_moduli_along_x_y_z_GPa": [28.3, 28.3, 26.8], "linear_compressibilities_along_x_y_z_per_TPa": [8.95, 11.8, 12.0], "longitudinal_sound_speed_km_per_s": 3.16, "transverse_sound_speed_km_per_s": 1.63, "mean_sound_speed_km_per_s": 1.83, "debye_temperature_K": 190, "minimum_lattice_thermal_conductivity_W_per_m_K": 0.44}, "structure": {"cell": {"a": 12.536, "b": 9.062, "c": 6.63}, "sites": [["Cs", "4c", 0.0755, 0.25, 0.1423], ["Cs", "8d", 0.1451, 0.0071, 0.6882], ["As", "4c", 0.3871, 0.25, 0.7738], ["O", "4c", 0.2713, 0.25, 0.909], ["O", "4c", 0.4909, 0.25, 0.9404], ["O", "8d", 0.1069, 0.5953, 0.1291]], "relaxed_in": "r²SCAN", "starting_structure": "a measured one from the Crystallography Open Database"}, "ground_state": {"method": "r²SCAN", "program": "dft", "energy_above_hull_meV_per_atom": 0, "magnetic_order": "none"}, "run_times": {"this_property": ["r²SCAN relaxation in a fixed cell for the elastic constants, 7 runs (32 atoms, 36 k-points): from 15 s (1 step) to 41 s (5 steps) on 16 vCPUs (AMD EPYC), summing to 3.5 min."]}}